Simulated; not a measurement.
{"formula": "C24H20N2O12", "space_group": "P-1", "property": "orbital make-up of the electronic states", "method": {"name": "r²SCAN+rVV10, with Löwdin's projections of the states", "program": "our DFT code", "known_error": "In our tests on 61 crystals, our DFT code and VASP agreed within 0.05 eV on a centre and 1 point on a share nine times in ten, but another choice of orbitals often changes a share by 10 to 60% of itself, and typically moves a centre by 0.1 eV, or by 0.3 for an early metal's d and 0.7 for a metal's p."}, "notes": ["Our DFT code projects the states on free atoms' orbitals, made orthogonal by Löwdin's method, and our own script averages over energy, so counts and shares are approximate.", "A shell's centre is the mean energy of the middle 80% of its filled states, over all its element's atoms, and its marks are the means around their 10% and 90% points. Its count includes its share of the bonds, so a formally empty shell has one too.", "What a shell has below the lowest energy that is counted, as in the 2s bands of N, O and F, is left out, so its count can be short.", "Energies are from the valence-band top, and states are counted down to −12 eV. A shell may have gaps between its marks, so its centre is a mean and needn't be a level. Weight in a distant band can pull a mark far out, and the centre too.", "The shares of the highest filled and the lowest empty state are means over any states that are degenerate with them. Those within 0.3 eV can differ, since a flatter band nearby can outweigh that state.", "The rest of the states lies in shells that aren't named, such as most elements' outer s, or in no orbital, as between the atoms.", "The remaining notes are on the crystal's structure and ground state.", "In a crystal of molecules, the gap in r²SCAN+rVV10 was typically 35 to 45% narrower than by G₀W₀ in our tests."], "values": {"filled_shells": {"C 2p": {"electrons_per_atom": 2.5, "centre_eV": -4.68, "lower_mark_eV": -9.3, "upper_mark_eV": -0.7}, "H 1s": {"electrons_per_atom": 0.6, "centre_eV": -6.25, "lower_mark_eV": -9.9, "upper_mark_eV": -2.9}, "O 2p": {"electrons_per_atom": 4.7, "centre_eV": -3.4, "lower_mark_eV": -7.7, "upper_mark_eV": -0.6}, "N 2p": {"electrons_per_atom": 4.0, "centre_eV": -7.1, "lower_mark_eV": -9.3, "upper_mark_eV": -3.6}}, "shares_within_0.3_eV_of_the_valence_band_top_percent": {"C 2p": 56, "O 2p": 41, "N 2p": 2, "the rest": 1}, "shares_within_0.3_eV_of_the_conduction_band_bottom_percent": {"C 2p": 73, "O 2p": 23, "the rest": 3}, "shares_of_the_highest_filled_state_percent": {"C 2p": 60, "O 2p": 36, "N 2p": 3, "the rest": 1}, "shares_of_the_lowest_empty_state_percent": {"C 2p": 73, "O 2p": 22, "H 1s": 1, "the rest": 4}}, "structure": {"cell": {"a": 6.342, "b": 9.462, "c": 9.739, "alpha": 66.36, "beta": 89.66, "gamma": 83.45}, "sites": [["C", "2i", 0.0101, 0.1438, 0.005], ["C", "2i", 0.0121, 0.3006, 0.0035], ["C", "2i", 0.1225, 0.9578, 0.8986], ["C", "2i", 0.1306, 0.101, 0.9048], ["C", "2i", 0.2152, 0.6691, 0.4873], ["C", "2i", 0.2378, 0.5306, 0.4678], ["C", "2i", 0.2568, 0.9204, 0.7866], ["C", "2i", 0.2803, 0.8004, 0.3753], ["C", "2i", 0.3195, 0.5245, 0.3368], ["C", "2i", 0.3469, 0.3741, 0.3202], ["C", "2i", 0.3645, 0.796, 0.2451], ["C", "2i", 0.3834, 0.6581, 0.2254], ["H", "2i", 0.0985, 0.0035, 0.3569], ["H", "2i", 0.1323, 0.491, 0.917], ["H", "2i", 0.1495, 0.6752, 0.5881], ["H", "2i", 0.1941, 0.4253, 0.5548], ["H", "2i", 0.2291, 0.1824, 0.8295], ["H", "2i", 0.2684, 0.9339, 0.5028], ["H", "2i", 0.3621, 0.0198, 0.3281], ["H", "2i", 0.4112, 0.901, 0.1591], ["H", "2i", 0.4483, 0.6541, 0.1239], ["H", "2i", 0.4601, 0.2816, 0.1894], ["O", "2i", 0.1057, 0.6553, 0.9167], ["O", "2i", 0.1436, 0.3854, 0.9114], ["O", "2i", 0.1658, 0.9377, 0.666], ["O", "2i", 0.3062, 0.2513, 0.4169], ["O", "2i", 0.453, 0.8832, 0.8196], ["O", "2i", 0.4237, 0.3874, 0.189], ["N", "2i", 0.255, 0.9475, 0.3912]], "relaxed_in": "r²SCAN+rVV10", "starting_structure": "a measured one from the Crystallography Open Database"}, "ground_state": {"method": "r²SCAN+rVV10", "program": "our DFT code", "energy_above_hull_meV_per_atom": 168, "magnetic_order": "none"}, "notes_on_the_results": {"notes": ["The remaining notes are on the crystal's structure and ground state.", "Its volume ends 6% smaller than in the measured structure from which it began. The calculation leaves out thermal and zero-point expansion."]}, "run_times": {"this_property": ["Our DFT code, r²SCAN+rVV10 single point with density of states (58 atoms, 36 k-points, 441-point k-mesh for the density of states): 2.2 min on 16 vCPUs (AMD EPYC)."]}}